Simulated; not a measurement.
{"formula": "Zr5NbRu4", "space_group": "P4/mmm", "property": "Mössbauer parameters", "of": {"nucleus": "99Ru"}, "method": {"name": "r²SCAN", "program": "dft", "known_error": "In our tests its isomer shifts missed 11 measured ones by 0.06 mm/s on average, of a range of 1.9."}, "notes": ["The parameters are for atoms at rest. Velocities are for the γ ray of 89.4 keV. The coupling is eQVzz, for the excited level's tabulated quadrupole moment Q of +231 mb (Stone, IAEA, INDC(NDS)-0833, 2021). A site's number counts its element's sites in the structure's order.", "The isomer shift is against Ru metal, from the density at the nucleus by a straight line that is fitted to the measured shifts of 11 sites. Four of those are complex ions, which we calculated in salts of our own choice. We haven't compared this nucleus's calculated couplings with measured ones."], "caution": "Some of these results are doubtful; see the notes after them.", "values": {"sites": {"Ru1": {"isomer_shift_mm_per_s": -0.05, "quadrupole_coupling_mm_per_s": -0.03}, "Ru2": {"isomer_shift_mm_per_s": -0.04, "quadrupole_coupling_mm_per_s": -0.09, "Vzz_1e21_V_per_m2": -1.19, "asymmetry": 0, "Vzz_axis": "along c"}}, "mean_isomer_shift_mm_per_s": -0.04}, "structure": {"cell": {"a": 3.263, "c": 16.829}, "sites": [["Zr", "1a", 0, 0, 0], ["Zr", "2g", 0, 0, 0.1943], ["Zr", "2g", 0, 0, 0.3877], ["Nb", "1d", 0.5, 0.5, 0.5], ["Ru", "2h", 0.5, 0.5, 0.0968], ["Ru", "2h", 0.5, 0.5, 0.2901]], "relaxed_in": "r²SCAN", "starting_structure": "a calculated one from the Alexandria database"}, "ground_state": {"method": "r²SCAN", "program": "dft", "energy_above_hull_meV_per_atom": 26, "magnetic_order": "none"}, "notes_on_the_results": {"notes": ["At Ru1, a coarser mesh of k-points changes the quadrupole coupling by 0.01 mm/s.", "So its gradient, in 10²¹ V/m², isn't given as a value: Vzz = −0.40 along c and η = 0.", "At Ru2, a coarser mesh of k-points changes the quadrupole coupling by 0.01 mm/s.", "By Löwdin's projections, Ru1's d orbitals hold 7.43 electrons, and dxy + dx²−y² − (dxz + dyz)/2 − dz² is −0.01, with z along the axis of Vzz; Ru2's d orbitals hold 7.42 electrons, and dxy + dx²−y² − (dxz + dyz)/2 − dz² is 0.00, with z along the axis of Vzz. These counts move charge from anions to cations, so they compare only between sites with like neighbours, and to about 0.03 electron. A positive imbalance makes Vzz more positive, but uneven p orbitals, which aren't counted, often outweigh it."]}, "run_times": {"this_property": ["r²SCAN single point with electric field gradients (10 atoms, 2,352 k-points): 14 s on 16 vCPUs (AMD EPYC).", "r²SCAN single point with electric field gradients (10 atoms, 1,024 k-points): 23 s on 4 vCPUs (AMD EPYC).", "r²SCAN single point (10 atoms, 484 k-points): 19 s on 4 vCPUs (AMD EPYC).", "Together these used 6.5 vCPU-minutes."]}}